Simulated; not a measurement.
{"material": "amorphous SiO₂/largely crystalline HfO₂ with an oxide layer of 50% Ba and 50% Sr", "family": "dipole layers between amorphous silica and largely crystalline hafnia", "design": {"dopant": "Ba", "codopant": "Sr", "share": 50}, "added_cations_1e14_per_cm2": {"Ba": 3.63, "Sr": 3.63}, "method": "Learned potentials made this structure. NEP89 quenched the two films, and PET-MAD relaxed them, and then, with every mass set to 25 u, melted the middle of the stack at 5000 K, held it at 3200 K for 4.5 ps, cooled it to 1400 K in 9 ps and then to 100 K, and relaxed it. r²SCAN at 500 eV (PAW, Γ point, dipole correction) then relaxed it for up to 12 steps, towards 0.12 eV/Å. Atoms tagged 0 stayed where the potentials put them, and those tagged 2 moved as one body. The undoped stacks' and crystalline oxides' values were calculated beforehand in the DFT code, with the same PAW files. A threshold shift is the vacuum step of a blank, which is the same stack with a layer of HfO₂, less this stack's.", "check_against_measurements": "This method missed its check: for six elements, differences between mean shifts were 0.32 V off, where 0.25 was allowed and predicting no change gives 0.44. That supports a large change's direction, and not its size. The other quantities are unchecked. No measured shift was compared for Ba. Measured with Sr alone, in other stacks: the most negative of five caps of unknown dose (Kirsch et al., Applied Physics Letters, 2008), whose shifts were 0.25 to 0.6 V in size (Sivasubramani et al., VLSI Symposium 2007).", "limits": "There is no silicon channel, gate metal or fixed charge, and the layer was put at the interface by hand. The potentials have no explicit long-range electrostatics. PET-MAD's energies favour large dipoles more than r²SCAN's do, so it probably exaggerates differences between layers. The slab's free faces can set its gap. The melt's height is fixed by an assumed volume for each oxide, which the added thickness mostly repeats.", "note": "This is one small glass. Its step scatters from glass to glass by 0.6 to 1.2 V, depending on the layer, so only the mean of many is a prediction. A state's shares are as the DFT code divides it among the atoms, and another division would give other shares.", "zero_of_the_shifts": "The blank only adds HfO₂ to HfO₂, which should shift nothing, yet its vacuum step lies 0.26 ± 0.05 V from that of the stack with no layer, for an unknown cause. So the zero of these shifts is unsure by about that much, and those from the blank were mostly more negative than the measured ones.", "threshold_shift_of_all_cells_V": {"mean": -1.174, "standard_error": 0.09, "cells": 127, "mean_from_the_stack_with_no_layer": -0.912}, "r2SCAN": {"vacuum_step_hafnia_less_silica_eV": -1.276, "slab_gap_eV": 4.111, "highest_filled_state_shares": {"O": 0.94, "Si": 0.04, "Hf": 0.0, "Ba": 0.0, "Sr": 0.01}, "lowest_empty_state_shares": {"O": 0.4, "Si": 0.0, "Hf": 0.6, "Ba": 0.0, "Sr": 0.0}, "threshold_shift_V": -0.342, "largest_force_left_eV_per_angstrom": 0.095, "dopants": {"Ba": {"effective_coordination_number": 6.28, "oxygen_bond_angstrom": 2.746, "share_of_its_oxygens_on_Si": 0.64, "share_of_its_oxygens_on_Hf": 0.5}, "Sr": {"effective_coordination_number": 5.2, "oxygen_bond_angstrom": 2.486, "share_of_its_oxygens_on_Si": 0.55, "share_of_its_oxygens_on_Hf": 0.5}}, "Si_O_Si_bridges": 42, "oxygens_on_one_Si": 12, "O_O_bonds": 0}, "structure_from_the_learned_potentials": {"cell_angstrom": [10.5, 10.5, 30.0], "elements": "O O O O O O Si Si O Si Si O Si Si O O O Si O O O O O Si O Si O O O O O O Si O O Si Si Si O Si O O O O Si O O O Si O O Si Si Si O Si O O O Si O Si O O O Si O O O Si O O O Hf O Hf O O Hf O O O O O Hf Hf O O O O O O Hf O Hf O O O O Hf O O O O O O Hf Hf Hf Hf O O Hf O O O Hf Hf O O O Hf O O O Hf Hf Hf O Hf O O O Hf Hf O O Hf O O O O O Hf Ba O Sr O Sr Ba O O O Sr O Sr Ba Ba O O", "tags": "0100101101011100000011111000011001011101100101010000111000100011111111112112211222121222121121121111222111121211222221222121222221211211121121111111111111111111", "positions_angstrom": [[6.141, 8.973, 7.664], [8.622, 2.478, 13.612], [9.391, 1.949, 9.424], [10.166, 5.298, 6.618], [0.77, 7.719, 10.247], [6.963, 2.756, 8.776], [8.355, 3.185, 9.538], [1.185, 10.077, 13.554], [1.742, 6.793, 5.846], [4.151, 8.671, 10.829], [8.683, 5.002, 7.224], [8.832, 0.365, 11.509], [8.855, 3.612, 12.503], [1.351, 8.805, 16.322], [5.403, 3.307, 6.819], [3.148, 7.397, 8.023], [1.824, 9.548, 8.347], [3.17, 6.574, 6.618], [3.683, 3.306, 8.796], [4.172, 9.455, 9.413], [4.629, 9.93, 11.782], [6.653, 6.401, 15.797], [7.989, 7.507, 12.811], [3.536, 3.409, 10.439], [5.04, 7.332, 10.596], [0.199, 6.823, 6.368], [8.494, 9.266, 6.94], [4.538, 7.1, 5.89], [6.724, 8.22, 5.369], [3.815, 1.957, 11.132], [2.168, 4.072, 13.661], [7.877, 6.436, 7.003], [0.592, 8.653, 8.934], [2.098, 3.963, 10.93], [10.077, 9.801, 9.417], [9.049, 0.421, 9.962], [1.332, 7.647, 11.753], [5.517, 6.871, 14.678], [7.638, 0.006, 9.178], [7.285, 6.132, 12.52], [0.145, 9.599, 17.133], [3.407, 5.007, 6.87], [8.854, 4.558, 8.797], [10.405, 3.896, 12.265], [5.357, 8.448, 6.307], [8.14, 4.903, 13.207], [4.016, 9.436, 6.649], [4.519, 1.29, 13.624], [8.147, 7.855, 6.158], [7.968, 3.675, 6.539], [6.979, 1.038, 6.831], [7.304, 10.127, 7.652], [3.793, 0.806, 12.302], [5.458, 5.764, 10.288], [0.685, 8.707, 12.826], [4.506, 4.257, 7.785], [0.11, 7.644, 7.77], [5.345, 5.358, 8.699], [5.817, 6.029, 13.287], [3.329, 9.028, 8.097], [9.567, 7.525, 5.39], [6.842, 2.643, 7.166], [8.078, 3.36, 11.119], [7.814, 0.018, 14.334], [2.862, 8.127, 11.588], [8.962, 1.108, 14.406], [4.585, 4.566, 10.995], [1.883, 9.784, 15.037], [6.938, 5.775, 10.951], [1.411, 4.494, 12.32], [10.453, 0.542, 13.968], [2.247, 0.351, 12.61], [10.368, 3.631, 24.63], [3.072, 9.317, 19.32], [6.446, 7.48, 19.616], [10.366, 10.322, 23.104], [5.116, 9.204, 22.817], [6.904, 5.351, 21.019], [5.126, 6.164, 20.495], [5.116, 6.482, 22.618], [5.117, 3.952, 22.808], [6.864, 3.632, 24.627], [3.614, 2.517, 20.09], [8.616, 9.207, 22.811], [5.378, 1.558, 20.541], [6.866, 5.07, 23.098], [10.369, 6.438, 24.569], [10.364, 1.188, 24.581], [6.097, 1.133, 18.742], [1.615, 9.202, 22.812], [10.341, 5.643, 20.764], [3.301, 5.169, 21.0], [1.615, 7.73, 24.201], [3.35, 0.062, 20.928], [7.68, 1.451, 17.401], [8.617, 3.957, 22.815], [8.654, 0.393, 19.089], [1.627, 0.299, 18.94], [4.103, 6.323, 15.261], [6.879, 9.498, 19.151], [5.124, 1.231, 22.62], [8.616, 6.484, 22.615], [3.363, 8.878, 24.631], [6.709, 10.41, 20.976], [3.589, 7.536, 20.119], [1.173, 8.278, 19.789], [3.207, 3.977, 18.678], [1.616, 2.483, 24.206], [8.402, 6.522, 20.289], [5.116, 7.731, 24.204], [1.737, 5.445, 18.752], [6.921, 2.658, 20.911], [10.368, 5.068, 23.098], [3.367, 6.435, 24.573], [1.621, 6.479, 22.615], [10.364, 8.879, 24.628], [3.366, 10.316, 23.103], [10.308, 9.648, 19.169], [6.866, 6.438, 24.572], [6.867, 8.88, 24.63], [8.617, 1.236, 22.62], [1.644, 1.617, 20.472], [1.618, 3.95, 22.811], [8.768, 5.608, 18.62], [3.368, 3.629, 24.628], [3.367, 5.068, 23.098], [8.615, 7.734, 24.2], [5.118, 2.484, 24.202], [3.369, 1.187, 24.572], [8.69, 1.82, 20.563], [1.612, 1.23, 22.623], [4.892, 9.379, 18.561], [9.173, 1.55, 15.97], [6.866, 10.322, 23.105], [10.293, 4.209, 18.843], [10.443, 0.233, 20.942], [6.551, 2.554, 16.265], [8.617, 2.484, 24.207], [7.284, 9.872, 17.178], [10.371, 2.857, 20.697], [6.871, 1.189, 24.58], [1.437, 2.864, 18.837], [3.231, 3.572, 16.791], [1.748, 6.483, 20.482], [5.036, 10.484, 15.79], [10.478, 4.186, 16.875], [1.775, 5.44, 15.664], [8.781, 8.397, 19.628], [8.093, 4.5, 16.359], [1.177, 1.828, 16.465], [8.695, 2.859, 18.594], [5.639, 8.46, 14.527], [4.849, 5.165, 18.792], [7.053, 9.628, 12.289], [0.671, 7.503, 15.727], [4.835, 7.142, 17.436], [8.578, 8.291, 15.401], [4.738, 3.709, 14.489], [1.242, 6.142, 12.312], [2.67, 8.681, 17.278]]}, "structure_after_r2SCAN": {"cell_angstrom": [10.5, 10.5, 30.0], "elements": "O O O O O O Si Si O Si Si O Si Si O O O Si O O O O O Si O Si O O O O O O Si O O Si Si Si O Si O O O O Si O O O Si O O Si Si Si O Si O O O Si O Si O O O Si O O O Si O O O Hf O Hf O O Hf O O O O O Hf Hf O O O O O O Hf O Hf O O O O Hf O O O O O O Hf Hf Hf Hf O O Hf O O O Hf Hf O O O Hf O O O Hf Hf Hf O Hf O O O Hf Hf O O Hf O O O O O Hf Ba O Sr O Sr Ba O O O Sr O Sr Ba Ba O O", "tags": "0100101101011100000011111000011001011101100101010000111000100011111111112112211222121222121121121111222111121211222221222121222221211211121121111111111111111111", "positions_angstrom": [[6.141, 8.973, 7.664], [8.73, 2.508, 13.565], [9.391, 1.949, 9.424], [10.166, 5.298, 6.618], [0.824, 7.702, 10.226], [6.963, 2.756, 8.776], [8.358, 3.181, 9.525], [1.316, 10.089, 13.417], [1.742, 6.793, 5.846], [4.232, 8.65, 10.811], [8.683, 5.002, 7.224], [8.861, 0.398, 11.504], [8.948, 3.612, 12.432], [1.569, 8.839, 16.166], [5.403, 3.307, 6.819], [3.148, 7.397, 8.023], [1.824, 9.548, 8.347], [3.17, 6.574, 6.618], [3.683, 3.306, 8.796], [4.172, 9.455, 9.413], [4.724, 9.912, 11.751], [6.866, 6.395, 15.607], [8.203, 7.516, 12.653], [3.639, 3.41, 10.434], [5.156, 7.341, 10.56], [0.199, 6.823, 6.368], [8.494, 9.266, 6.94], [4.538, 7.1, 5.89], [6.724, 8.22, 5.369], [3.97, 1.959, 11.09], [2.24, 4.005, 13.628], [7.877, 6.436, 7.003], [0.592, 8.653, 8.934], [2.209, 3.966, 10.918], [10.077, 9.801, 9.417], [9.053, 0.424, 9.956], [1.416, 7.61, 11.718], [5.714, 6.907, 14.529], [7.638, 0.006, 9.178], [7.459, 6.16, 12.384], [0.365, 9.622, 16.973], [3.407, 5.007, 6.87], [8.854, 4.558, 8.797], [10.493, 3.863, 12.148], [5.357, 8.448, 6.307], [8.277, 4.933, 13.123], [4.016, 9.436, 6.649], [4.568, 1.286, 13.595], [8.147, 7.855, 6.158], [7.968, 3.675, 6.539], [6.979, 1.038, 6.831], [7.304, 10.127, 7.652], [3.905, 0.798, 12.242], [5.552, 5.765, 10.27], [0.779, 8.703, 12.758], [4.506, 4.257, 7.785], [0.11, 7.644, 7.77], [5.345, 5.358, 8.699], [5.979, 6.103, 13.117], [3.329, 9.028, 8.097], [9.567, 7.525, 5.39], [6.842, 2.643, 7.166], [8.085, 3.349, 11.104], [7.998, 0.016, 14.267], [2.957, 8.058, 11.555], [9.132, 1.117, 14.291], [4.706, 4.553, 10.997], [2.055, 9.825, 14.876], [7.074, 5.776, 10.83], [1.494, 4.464, 12.294], [10.611, 0.589, 13.794], [2.348, 0.339, 12.429], [10.632, 3.707, 24.429], [3.317, 9.361, 19.143], [6.706, 7.505, 19.393], [10.63, 10.398, 22.904], [5.38, 9.279, 22.617], [7.167, 5.412, 20.824], [5.388, 6.205, 20.293], [5.38, 6.557, 22.418], [5.381, 4.028, 22.608], [7.128, 3.708, 24.427], [3.869, 2.567, 19.906], [8.88, 9.283, 22.611], [5.642, 1.612, 20.343], [7.13, 5.146, 22.898], [10.633, 6.514, 24.369], [10.628, 1.264, 24.381], [6.323, 1.161, 18.541], [1.879, 9.278, 22.612], [10.601, 5.688, 20.566], [3.558, 5.219, 20.8], [1.879, 7.805, 24.001], [3.61, 0.116, 20.731], [7.926, 1.487, 17.24], [8.881, 4.032, 22.615], [8.906, 0.438, 18.914], [1.883, 0.346, 18.74], [4.306, 6.351, 15.107], [7.132, 9.526, 18.979], [5.388, 1.306, 22.42], [8.88, 6.56, 22.415], [3.627, 8.954, 24.431], [6.973, 10.477, 20.787], [3.846, 7.575, 19.921], [1.429, 8.329, 19.614], [3.464, 4.012, 18.493], [1.88, 2.558, 24.006], [8.667, 6.562, 20.085], [5.38, 7.807, 24.004], [2.002, 5.494, 18.54], [7.174, 2.722, 20.686], [10.632, 5.144, 22.898], [3.631, 6.511, 24.373], [1.885, 6.555, 22.415], [10.628, 8.955, 24.428], [3.63, 10.392, 22.903], [10.556, 9.692, 18.997], [7.129, 6.514, 24.372], [7.13, 8.956, 24.43], [8.881, 1.312, 22.42], [1.902, 1.669, 20.264], [1.882, 4.025, 22.611], [9.034, 5.662, 18.413], [3.631, 3.705, 24.428], [3.631, 5.144, 22.898], [8.879, 7.81, 24.0], [5.382, 2.56, 24.002], [3.633, 1.263, 24.372], [8.947, 1.874, 20.372], [1.876, 1.305, 22.423], [5.135, 9.413, 18.383], [9.428, 1.573, 15.835], [7.13, 10.398, 22.905], [10.546, 4.247, 18.643], [10.708, 0.294, 20.751], [6.788, 2.562, 16.084], [8.881, 2.56, 24.006], [7.539, 9.88, 17.027], [10.629, 2.914, 20.495], [7.135, 1.265, 24.38], [1.694, 2.908, 18.625], [3.515, 3.585, 16.613], [2.008, 6.527, 20.275], [5.234, 10.543, 15.754], [10.718, 4.22, 16.68], [2.023, 5.497, 15.553], [9.034, 8.446, 19.473], [8.342, 4.503, 16.138], [1.454, 1.909, 16.195], [8.939, 2.905, 18.402], [5.838, 8.498, 14.424], [5.099, 5.212, 18.594], [7.128, 9.597, 12.277], [0.893, 7.531, 15.582], [5.084, 7.194, 17.267], [8.807, 8.275, 15.277], [4.979, 3.728, 14.334], [1.32, 6.115, 12.308], [2.908, 8.729, 17.094]]}, "run_times": ["melt and quench of 2 cells with the learned potential PET-MAD, 64 runs (160 atoms): 2,020 to 5,320 s each on 4 vCPUs (AMD EPYC, Intel Xeon).", "r²SCAN relaxation, 127 runs (160 atoms): 115 to 1,219 s each on 16 vCPUs (AMD EPYC, Intel Xeon).", "HSE06 single point, 4 runs (160 atoms): 393 to 486 s each on 16 vCPUs (AMD EPYC)."]}